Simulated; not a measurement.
{"what": "The least recoil energy that knocks W off a surface, as in sputtering and in the ion step of plasma atomic layer etching", "surface": "bare W(110), then modified (added H: 4 in the cell, or 4.7 per nm²)", "kick": "It's given to the W atom, along the outward normal.", "series": "Other records change the material, its ending, the modifier, its coverage, the kicked atoms or the angle.", "method": "Born–Oppenheimer molecular dynamics in plane-wave PAW DFT, with r²SCAN in VASP, a cutoff of 400 eV and no dipole correction. It has a shifted 2×2 mesh, Gaussian smearing of 0.2 eV, whose free energy it follows, and the PAW files H and W.", "search": "The kicked atoms are given one common velocity, and the rest start still, at 0 K. Velocity Verlet moves them on VASP's forces, with no thermostat and a time step that keeps each move under about 0.1 Å. As bonds stretch, the electrons are solved again from spin-polarised starts, and a lower state is taken. A trial near the threshold then goes back to about where that state became the lower. The energy that it still gains is added to the outward motion of the kicked atoms and their ligands. A trial ends once the leading atom has turned back, or has come clear, with whatever it carries, by 2.5 Å more than the covalent radii's sum and at least 4 Å, or by 0.8 Å less once it's over the whole slab and pulled by under 0.2 eV/Å. One that does neither in 1.6 ps or 700 steps, or that nears the slab's next image, counts as not leaving. One that is clear counts as leaving if it has energy to spare. That is its kinetic energy along the normal, less the binding that remains and the numerical drift of the total energy, of which a hot molecule, or one with atoms that weren't kicked, is charged only its rise's share. The binding comes from the slab and the fragment calculated apart, each neutral and as it stands. Kicks are tried until one that takes it off and one that doesn't lie within 6%. That assumes that a stronger kick never does less, which can fail where the atom runs into others or can take them with it. Where that seemed likely, a weaker kick was tried too.", "limits": "This is one site and one direction, and counts only the first flight. What leaves is taken to be neutral, and the electrons stay in their lowest state that was found. Their total spin is free to change, which a real flight may be too quick for, and would then cost more. There are no vibrations, which would spread the threshold, and no spin–orbit coupling, which would lower it for a heavy open-shell atom. It isn't the ion energy at which sputtering begins, since an ion passes on only part of its energy, and that has to be turned outwards.", "check_against_measurements": "Three thresholds in r²SCAN were checked against electron-beam damage. A threshold's largest part is the energy to free an atom, which was checked by 24 elements' cohesive energies, without zero-point or spin–orbit terms. In r²SCAN those are a mean of 0.36 eV (6%) off, and the differences between elements 0.51 eV (25%), of which 94% have the right sign. The three thresholds meet the marks that were set beforehand, but those differences miss theirs, of 20%, so a comparison between elemental solids is rough. W's own cohesive energy is 8.06 eV, 9.4% under the measured one (Kittel, 2005). Its bonds to other elements weren't checked.", "slab": "W₆₀H₄, over 85 Å². The slab was cut from the bulk crystal, with 5 atomic layers. The lowest 2 are held at the bulk's places. The modified layer is the lowest, in r²SCAN+rVV10 in our DFT code, of those that learned potentials proposed after 7,551 trial structures. A plasma leaves a layer that is less ordered, and often thicker. Its lattice is r²SCAN+rVV10's, from our DFT code. Its free atoms were relaxed in r²SCAN in VASP, to a largest force of 0.03 eV/Å.", "threshold_in_r²SCAN": {"eV": 11.2, "between_eV": [10.94, 11.54], "found": "as the middle of those two kicks, to within 2.7%", "the_W_leaves_just_above_it_as": "W", "ratio_to_the_frozen_removal_energy": 1.09}, "the_kicked_atoms": {"about": "In r²SCAN, before the kick. Bonds are judged by distance, up to 1.25 times the covalent radii's sum, but none is counted between a compound's cations, and only one for an H on a non-metal. Bader's charges scatter by about 0.1 e between like atoms.", "kicked_mass_Da": 183.8, "depth_of_the_W_under_the_highest_atom_Å": 1.11, "bonds_to_the_rest_Å": {"W–W": [2.7, 2.7, 2.7, 2.71, 2.76, 2.81, 3.12, 3.14, 3.14, 3.17], "W–H": [1.91, 2.01]}, "in_the_way": "Going straight, a kicked W would pass 1.60 Å from H 61. They're 1.91 Å apart at rest, and their covalent radii sum to 1.93. So it probably has to squeeze past, and the threshold may not be a measure of its bonds alone.", "Bader_charges_e": {"the_kicked_W": 0.22, "mean_of_the_atoms_that_hold_it": {"H": -0.43, "W": 0.08}}}, "frozen_removal_energy": {"about": "The energy to take the kicked atoms far away with every atom frozen, theirs and the slab's, as single points on the r²SCAN structure. The slab and the free atoms are each neutral, and each the lowest that a few starting spins led to. The other methods start from r²SCAN's electronic states, and only rVV10 has long-range dispersion. Nothing relaxes, so it's more than a desorption energy.", "eV": {"r²SCAN": 10.29, "r²SCAN+rVV10": 10.69, "PBEsol": 11.58, "RPBE": 9.59}, "the_methods": "agree that it costs energy", "spread_eV": 1.99, "spread_%_of_r²SCAN's": 19.4, "moments_in_r²SCAN_μB": {"free W": 6, "the slab that is left": 0.13}, "note": "That is r²SCAN's lowest state of the free atom, but the real one's has 4 unpaired electrons, by ASE's table."}, "trials_in_r²SCAN": [{"kick_eV": 10.94, "outcome": "the W turned back", "after_fs": 520, "steps_calculated": 286, "highest_rise_Å": 4.26, "drift_of_the_total_energy_%_of_the_kick": 0.2}, {"kick_eV": 11.54, "outcome": "W leaves", "after_fs": 292, "steps_calculated": 144, "highest_rise_Å": 4.67, "kinetic_energy_along_the_normal_eV": 0.52, "binding_that_remains_eV": 0.18, "spare_eV": 0.33, "gained_by_changes_of_spin_state_eV": 0.02, "drift_of_the_total_energy_%_of_the_kick": 0.1}, {"kick_eV": 14.71, "outcome": "W leaves", "after_fs": 177, "steps_calculated": 83, "highest_rise_Å": 4.77, "kinetic_energy_along_the_normal_eV": 4.01, "binding_that_remains_eV": 0.18, "spare_eV": 3.82, "gained_by_changes_of_spin_state_eV": 0.03, "drift_of_the_total_energy_%_of_the_kick": 0.1}], "the_slowest_flight_that_left": {"about": "In r²SCAN, after the kick of 11.54 eV. The rise, the kinetic energy and the pull are along the normal, for the centre of mass of the kicked atoms with any ligands that hung on them, less any that have broken away. Their moment is that within the PAW spheres, which hold only part of it.", "columns": ["fs", "rise_Å", "kinetic_energy_eV", "the_cell's_potential_energy_eV", "pull_back_eV_per_Å", "moment_μB"], "rows": [[16.19, 0.55, 10.16, 1.3, 3.51, 0.0], [31.59, 1.03, 8.58, 2.86, 3.23, 1.38], [49.19, 1.53, 6.85, 4.51, 3.69, 2.05], [68.99, 2.02, 4.97, 6.27, 3.72, 2.85], [93.19, 2.52, 3.3, 7.89, 2.91, 3.66], [123.84, 3.03, 2.05, 9.1, 1.99, 4.15], [161.42, 3.52, 1.24, 9.86, 1.28, 4.35], [210.32, 4.01, 0.78, 10.1, 0.64, 4.48], [271.33, 4.51, 0.56, 10.26, 0.27, 4.53]], "hardest_pull_eV_per_Å": 3.92, "at_a_rise_of_Å": 1.82, "as_W_comes_clear": {"angle_from_the_normal_deg": 32, "kinetic_energy_of_its_sideways_motion_eV": 0.2, "kinetic_energy_of_the_slab_eV": 0.55, "largest_move_of_an_atom_of_the_slab_Å": 0.34}}, "least_energy_of_a_particle_that_could_give_the_kick": {"about": "By the kinematics of one elastic head-on collision, from the r²SCAN threshold. They hold only for one direct hit from behind the atom, as by an electron that has crossed a thin foil, and aren't thresholds for a plasma's ions.", "an_ion_eV": {"He": 135.0, "Ne": 31.5, "Ar": 19.2, "Kr": 13.1, "Xe": 11.6}, "an_electron_keV": 595.0}, "tests_of_the_method": {"The frozen removal energy in r²SCAN on a shifted 4×4 mesh": {"eV": 10.35, "difference_eV": 0.06, "difference_%": 0.6}}, "structure": {"about": "In Å, with atoms counted from 0.", "cell": [[10.485, 0.0, 0.0], [-3.813, 8.088, 0.0], [0.0, 0.0, 24.0]], "symbols": ["W", "W", "W", "W", "W", "W", "W", "W", "W", "W", "W", "W", "W", "W", "W", "W", "W", "W", "W", "W", "W", "W", "W", "W", "W", "W", "W", "W", "W", "W", "W", "W", "W", "W", "W", "W", "W", "W", "W", "W", "W", "W", "W", "W", "W", "W", "W", "W", "W", "W", "W", "W", "W", "W", "W", "W", "W", "W", "W", "W", "H", "H", "H", "H"], "positions": [[-0.477, 4.718, 2.0], [0.0, 7.414, 2.0], [1.43, 0.674, 2.0], [1.906, 3.37, 2.0], [2.383, 6.066, 2.0], [4.289, 2.022, 2.0], [4.766, 4.718, 2.0], [5.242, 7.414, 2.0], [6.672, 0.674, 2.0], [7.149, 3.37, 2.0], [-2.86, 6.066, 2.0], [-0.953, 2.022, 2.0], [0.953, 5.392, 4.235], [5.242, 0.0, 4.235], [2.86, 1.348, 4.235], [3.336, 4.044, 4.235], [3.813, 6.74, 4.235], [5.719, 2.696, 4.235], [6.196, 5.392, 4.235], [0.0, 0.0, 4.235], [8.102, 1.348, 4.235], [-1.906, 4.044, 4.235], [-1.43, 6.74, 4.235], [0.477, 2.696, 4.235], [2.382, 6.064, 6.466], [6.675, 0.674, 6.469], [4.29, 2.022, 6.463], [4.768, 4.72, 6.466], [5.242, 7.413, 6.469], [7.15, 3.37, 6.468], [-2.857, 6.064, 6.47], [1.43, 0.672, 6.471], [-0.951, 2.022, 6.469], [-0.477, 4.716, 6.465], [0.0, 7.415, 6.467], [1.91, 3.368, 6.469], [3.814, 6.728, 8.704], [8.113, 1.339, 8.702], [5.711, 2.695, 8.704], [6.194, 5.392, 8.706], [-0.005, -0.002, 8.709], [-1.905, 4.036, 8.703], [-1.419, 6.728, 8.699], [2.863, 1.337, 8.708], [0.479, 2.699, 8.703], [0.947, 5.39, 8.703], [5.246, 0.0, 8.699], [3.344, 4.035, 8.696], [5.236, 7.422, 10.897], [-0.957, 1.998, 10.89], [7.157, 3.337, 10.835], [-2.812, 6.019, 10.858], [1.453, 0.633, 10.842], [-0.48, 4.718, 10.868], [0.0, 7.384, 10.873], [4.278, 2.04, 10.857], [1.939, 3.368, 10.856], [2.409, 6.049, 10.833], [6.697, 0.658, 10.86], [4.779, 4.702, 10.879], [4.008, -4.803, 11.938], [-4.574, 5.972, 11.945], [4.931, 0.581, 11.925], [-0.331, 0.595, 12.002]], "held_atoms": [0, 1, 2, 3, 4, 5, 6, 7, 8, 9, 10, 11, 12, 13, 14, 15, 16, 17, 18, 19, 20, 21, 22, 23], "kicked_atoms": [48], "direction_of_the_kick": [0, 0, 1], "moves_of_over_0.2_Å_by_the_end_of_the_trial_at_11.54_eV": {"W 48": [-0.47, 0.76, 4.67], "H 61": [0.04, -0.19, -0.2], "H 63": [0.23, -0.2, -0.16]}}, "run_times": ["r²SCAN relaxation in VASP (64 atoms): 1,087 s on 32 vCPUs (AMD EPYC).", "single point in VASP (r²SCAN), 6 runs (63 to 64 atoms): 217 to 880 s each on 32 vCPUs (AMD EPYC, Intel Xeon).", "single points of a free atom or molecule in VASP, in several spin states (r²SCAN) (1 atoms): 588 s on 16 vCPUs (AMD EPYC).", "a leg of a r²SCAN trajectory in VASP, 13 runs (64 atoms): 1,808 to 6,428 s each on 32 vCPUs (AMD EPYC, Intel Xeon).", "single points in VASP (r²SCAN, r²SCAN+rVV10, PBEsol, RPBE), 2 runs (63 to 64 atoms): 288 to 312 s each on 32 vCPUs (AMD EPYC).", "single points of a free atom or molecule in VASP, in several spin states (r²SCAN, r²SCAN+rVV10, PBEsol, RPBE) (1 atoms): 1,094 s on 16 vCPUs (AMD EPYC).", "r²SCAN single point in VASP, with Bader's charges by critic2 (64 atoms): 237 s on 32 vCPUs (Intel Xeon)."]}